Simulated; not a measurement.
{"formula": "HfFe4Sn", "space_group": "F-43m", "property": "magnetic ground state among collinear orders", "method": {"name": "r²SCAN", "program": "dft", "known_error": "On metals of V to Ni other than oxides and halides in our tests, it told rightly whether a magnet has a net moment or is an antiferromagnet in 82 of 96, made strong magnets' net moments 14% too large on average, and gave moments to 13 of 22 that have no magnetic order. Its competing phases and elements may have used any of our builds. Put on one zero, their energies agreed within 0.13 meV per atom in nine of ten, but about one magnetic run in fifty ended in another state."}, "notes": ["The moments are spins alone, and a site's is that within a sphere whose radius is about 0.4 of its atom's shortest bond.", "The values with spin–orbit coupling rest on a further run, with no atom moved and the spins started along c. All the others leave it out.", "Moments that are too large can reverse the polarisation's sign, as they do in iron.", "r²SCAN puts the magnetic metals Cr, Fe and Co too low in energy beside many of their compounds, so one that has been made can seem unstable, most of all where that element is among its competing phases. r²SCAN puts grey tin, the reference for Sn, about 0.1 eV per atom too far below white tin, the metal (against the real difference in Mehl et al., arXiv:2010.07168). So a metal's formation energy can be about 0.1 eV too high for each Sn atom, as our fit to measured intermetallics also finds, with a wide scatter. That changes its energy above the hull only where elemental Sn is a competing phase.", "In our tests r²SCAN made most magnetic metals' net moments too large, a few by over half. A weak moment can be several times too large, and even a large one may not be real."], "caution": "Some of these results are doubtful; see the notes after them.", "structure": {"cell": {"a": 7.066}, "sites": [["Hf", "4a", 0, 0, 0], ["Fe", "16e", 0.6266, 0.6266, 0.6266], ["Sn", "4c", 0.25, 0.25, 0.25]], "relaxed_in": "r²SCAN", "starting_structure": "a calculated one from the Open Quantum Materials Database"}, "values": {"magnetic_order": "ferrimagnetic", "kind_of_order_is_decided_in_this_method": true, "net_moment_μB_per_formula_unit": 9.48, "magnetisation_T": 1.25, "site_moments_μB": {"Hf": -0.55, "Fe": 2.7}, "spin_polarisation_at_fermi_level_percent": -15, "with_spin_orbit": {"sizes_of_spin_moments_μB": {"Hf": 0.55, "Fe": 2.71}, "net_spin_moment_μB_per_formula_unit": 9.52}, "without_it_on_the_same_k_points": {"sizes_of_spin_moments_μB": {"Hf": 0.55, "Fe": 2.72}, "net_spin_moment_μB_per_formula_unit": 9.55}, "list_of_orders": [{"order": "parallel spins on Fe with Hf opposed", "energy_meV_per_magnetic_atom": 0}, {"order": "spins opposed in none of the Fe–Fe pairs at 2.47 Å and half at 2.53 Å", "energy_meV_per_magnetic_atom": 73}, {"order": "spins opposed in none of the Fe–Fe pairs at 2.47 Å and 2/3 at 2.53 Å", "energy_meV_per_magnetic_atom": 119}, {"order": "spins opposed in half of the Fe–Fe pairs at 2.47 Å and none at 2.53 Å", "energy_meV_per_magnetic_atom": 147}]}, "ground_state": {"method": "r²SCAN", "program": "dft", "energy_above_hull_meV_per_atom": 14}, "notes_on_the_results": {"notes": ["By their coarse meshes of k-points, the list's energies can be several meV off.", "The polarisation is averaged over about 0.1 eV, and is negative since it favours the minority spin.", "This is the lowest state found from nine collinear starts. The list's distances and energies, per Fe, are from rougher runs with fewer k-points, on the structure relaxed from parallel spins. With the two compared states relaxed and with the full k-points, the best other state whose large spins aren't parallel lies 63 meV per Fe higher. The list leaves out further states, from +226 up."]}}